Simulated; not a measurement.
{"formula": "Ge3N4", "space_group": "Fd-3m", "property": "the band gap in LAK, TASK, mTASK or HLE17, semilocal stand-ins for a hybrid", "method": {"name": "a meta-GGA made for gaps, starting from the crystal as relaxed in r²SCAN", "program": "VASP 6.6.1", "settings": {"functional": "mTASK"}, "run_in": "mTASK", "in_general": "Each meta-GGA is self-consistent on the ground state's structure and magnetic order, without spin–orbit coupling. In our tests against measured gaps, mean errors for s–p semiconductors and wide-gap insulators were: TASK +0.1 and −0.5 eV, mTASK +0.4 and +0.5, LAK −0.2 and −2.4, HLE17 −0.3 and −1.7, and r²SCAN −0.6 and −2.5. All were low for oxides with empty d shells, and TASK averaged −0.7 in oxides and fluorides. VASP gives the levels, and our own scripts find the band edges. Any check in GPAW calls Libxc through a wrapper of our own for LAK and HLE17, and makes some of its PAW files afresh."}, "structure": {"origin_choice": 2, "cell": {"a": 8.215}, "sites": [["Ge", "8a", 0.125, 0.125, 0.125], ["Ge", "16d", 0.5, 0.5, 0.5], ["N", "32e", 0.2581, 0.2581, 0.2581]], "relaxed_in": "r²SCAN", "starting_structure": "a calculated one from the Materials Project"}, "values": {"band_gap_in_mTASK_in_eV": 3.18, "excess_of_the_least_direct_gap_over_the_band_gap_in_mTASK_in_eV": 0.05}, "notes_on_the_results": {"notes": ["Band gap in mTASK, by VASP, on the structure that r²SCAN gave: 3.18 eV, indirect, from a point near k = (0.55, 0.55, 0) to Γ. The least direct gap is 3.23 eV, at Γ. Here k is in the reciprocal axes of the conventional cell.", "Band gap in r²SCAN itself, by our DFT code in the ground state: 2.68 eV, indirect, from a point near k = (0.56, 0.56, 0) to Γ."]}, "run_times": {"this_calculation": ["VASP, mTASK ground state and band-edge search (14 atoms, 4×4×4 k-mesh): 2.2 min on 16 vCPUs (Intel Xeon)."]}}